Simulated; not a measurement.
{"material": "amorphous Tb₀.₈Si₀.₂O₀.₉₇N₀.₄₂ on monolayer MoS₂", "family": "amorphous insulators on monolayer channels", "design": {"channel": "MoS2", "host": "Tb", "guest": "Si", "share": 0.2, "nitrogen": 0.3}, "what": "one cell of amorphous Tb₀.₈Si₀.₂O₀.₉₇N₀.₄₂", "formula": "Tb34N18O42Si9", "method": "Quenched from the melt with the learned potential PET-MAD, which also gave the vibrations, and relaxed with its cell in r²SCAN (our DFT code). The gap with vibrations is from one snapshot, so its difference from the gap at rest is noisy. A gap is at Γ. It passes over one filled level for every 20 anions, and up to as many empty ones that are spread over fewer than ten atoms. The optical permittivity is from r²SCAN in VASP.", "check_against_measurements": {"summary": "This method failed its check, against 20 barriers for holes by photoemission on MoS₂ and WS₂ of one or more layers. A change of insulator was 1.31 eV off (root mean square), where 0.5 was allowed and predicting no change gives 1.28. The values were 1.0 eV off, and the worst, one each of TiO₂ and ZnO, 2.5 eV. Three changes of channel on silica were 0.95 eV off, against 0.57. Six conduction edges by internal photoemission were from 0.4 eV too low to 1.4 eV too high. These figures are from before hydrogen was tethered to the anions in the melt. The channel's gap, which the barrier for electrons subtracts, is unchecked, as are the density, the permittivity and the bonds.", "properties": {}}, "known_limit": "Where our DFT code holds a lanthanide's 4f shell in the core, it uses pslibrary's PAW files with an added f projector. That projector was set by agreement with VASP, so a repeat in VASP isn't wholly independent.", "caveats": ["The learned potential treated Tb as Y. DFT has Tb with its 4f shell in the core, so the edges leave out any 4f levels.", "By our own rule, a cell is partly crystallised if its cations' strongest Bragg peak is over half a perfect crystal's. Glassy ones have 0.15 to 0.4 of it, and some lie between.", "The hybrid's gaps of these glasses can miss those of real films by about 2 eV either way. Silica's is 9.9 eV against a measured 8.9 (Afanas'ev and Stesmans, 2000)."], "quench_ps": 14.1, "partly_crystallised": false, "density_g_cm3": 7.177, "optical_permittivity_zz": 4.172, "gap_ev": {"r2scan": 3.053, "hse06": 3.82, "dielectric_dependent_pbe0": 4.461, "dielectric_dependent_pbe0_with_vibrations": 4.212}, "cations": {"Si": {"anions_around": 4.0, "median_bond_angstrom": 1.688}, "Tb": {"anions_around": 6.059, "median_bond_angstrom": 2.327}}, "largest_force_left_ev_angstrom": 0.045, "structure_from_learned_potential": {"lattice_angstrom": [[11.509, 0.0, 0.0], [0.0, 11.509, 0.0], [0.0, 0.0, 11.509]], "sites_fractional": [["N", 0.3458, 0.2316, 0.2333], ["Si", 0.3245, 0.164, 0.3635], ["Tb", 0.1929, 0.9357, 0.8786], ["O", 0.2385, 0.7926, 0.6087], ["Si", 0.1069, 0.7994, 0.5599], ["O", 0.7594, 0.5862, 0.601], ["O", 0.9255, 0.3574, 0.7569], ["Si", 0.7012, 0.3511, 0.0189], ["O", 0.8586, 0.7177, 0.3431], ["O", 0.9298, 0.2614, 0.3602], ["Tb", 0.2033, 0.2113, 0.1019], ["O", 0.2636, 0.3231, 0.9586], ["O", 0.6469, 0.4971, 0.436], ["O", 0.7206, 0.0784, 0.2664], ["Tb", 0.069, 0.6946, 0.8863], ["Tb", 0.8093, 0.9025, 0.2623], ["O", 0.5019, 0.1917, 0.7836], ["N", 0.3178, 0.2638, 0.4724], ["Tb", 0.3005, 0.9747, 0.5405], ["N", 0.1618, 0.5577, 0.9931], ["O", 0.4766, 0.7405, 0.1493], ["Tb", 0.1901, 0.3811, 0.5797], ["O", 0.3112, 0.9137, 0.1655], ["Tb", 0.084, 0.3926, 0.8971], ["N", 0.5077, 0.013, 0.1033], ["O", 0.9972, 0.9579, 0.269], ["O", 0.209, 0.0762, 0.3689], ["O", 0.2718, 0.5205, 0.4738], ["O", 0.1688, 0.6507, 0.2174], ["O", 0.9026, 0.1369, 0.7395], ["Tb", 0.4344, 0.8111, 0.7662], ["Tb", 0.3571, 0.6818, 0.5021], ["Tb", 0.311, 0.1933, 0.8146], ["N", 0.6074, 0.7499, 0.8497], ["O", 0.9755, 0.5506, 0.1542], ["O", 0.7691, 0.87, 0.6644], ["O", 0.6539, 0.6128, 0.2276], ["Tb", 0.7872, 0.8173, 0.8455], ["N", 0.7817, 0.4027, 0.1354], ["Tb", 0.7337, 0.2637, 0.7273], ["Tb", 0.4181, 0.4093, 0.0422], ["O", 0.2551, 0.7325, 0.8352], ["N", 0.4462, 0.505, 0.2125], ["O", 0.0121, 0.2294, 0.0443], ["O", 0.1407, 0.8136, 0.0277], ["Tb", 0.6438, 0.958, 0.5598], ["Si", 0.9952, 0.2417, 0.7061], ["O", 0.3353, 0.362, 0.7042], ["Tb", 0.6294, 0.4187, 0.2599], ["Tb", 0.9537, 0.3422, 0.1838], ["Si", 0.3729, 0.9794, 0.0501], ["O", 0.0887, 0.9436, 0.5451], ["Tb", 0.158, 0.8507, 0.2526], ["Tb", 0.5883, 0.5648, 0.8016], ["N", 0.2801, 0.0775, 0.986], ["Tb", 0.7469, 0.1835, 0.4254], ["O", 0.4697, 0.8919, 0.5917], ["O", 0.6763, 0.4792, 0.9517], ["Tb", 0.7984, 0.6021, 0.0716], ["Tb", 0.5898, 0.1281, 0.9427], ["N", 0.8051, 0.3478, 0.5407], ["N", 0.6146, 0.4092, 0.6652], ["N", 0.1137, 0.5117, 0.7472], ["N", 0.1488, 0.408, 0.1958], ["Tb", 0.5935, 0.8496, 0.0209], ["Tb", 0.9303, 0.9593, 0.657], ["O", 0.6523, 0.8684, 0.3884], ["O", 0.4322, 0.0641, 0.3849], ["Si", 0.704, 0.4574, 0.5598], ["O", 0.0991, 0.7487, 0.4299], ["Tb", 0.4837, 0.2792, 0.5958], ["Si", 0.9428, 0.3405, 0.4865], ["Tb", 0.3009, 0.5464, 0.7833], ["Si", 0.1233, 0.5406, 0.1327], ["Tb", 0.0108, 0.6088, 0.3482], ["Tb", 0.3083, 0.7158, 0.0306], ["N", 0.7253, 0.9876, 0.9289], ["O", 0.2783, 0.0219, 0.7262], ["N", 0.3952, 0.875, 0.947], ["Tb", 0.0234, 0.0821, 0.4123], ["Tb", 0.8819, 0.0961, 0.9369], ["O", 0.6438, 0.1472, 0.588], ["N", 0.0066, 0.4719, 0.485], ["Tb", 0.4621, 0.8863, 0.2979], ["N", 0.0292, 0.2429, 0.5632], ["N", 0.5725, 0.295, 0.0796], ["O", 0.0081, 0.7508, 0.649], ["O", 0.3089, 0.8415, 0.3901], ["Si", 0.512, 0.6333, 0.2345], ["Tb", 0.9475, 0.5485, 0.6615], ["O", 0.1144, 0.2329, 0.7817], ["O", 0.5906, 0.2734, 0.3732], ["O", 0.4968, 0.6903, 0.3661], ["Tb", 0.3048, 0.4127, 0.3185], ["O", 0.9887, 0.928, 0.8438], ["O", 0.7644, 0.7937, 0.1013], ["Tb", 0.5411, 0.1578, 0.2255], ["Tb", 0.6985, 0.6817, 0.4244], ["O", 0.8532, 0.0299, 0.4886], ["O", 0.4355, 0.6357, 0.6771], ["O", 0.4293, 0.5526, 0.9233], ["O", 0.8838, 0.6488, 0.8945], ["N", 0.7502, 0.2457, 0.9259]]}, "structure_after_r2scan": {"lattice_angstrom": [[11.675, 0.301, -0.187], [0.301, 11.53, -0.134], [-0.187, -0.134, 11.323]], "sites_fractional": [["N", 0.3482, 0.2225, 0.2377], ["Si", 0.3258, 0.1622, 0.3698], ["Tb", 0.1959, 0.9431, 0.8773], ["O", 0.2412, 0.7885, 0.6056], ["Si", 0.108, 0.8005, 0.5613], ["O", 0.7464, 0.5899, 0.63], ["O", 0.9296, 0.3546, 0.7703], ["Si", 0.7039, 0.3413, 0.0186], ["O", 0.8502, 0.727, 0.367], ["O", 0.9266, 0.2631, 0.3631], ["Tb", 0.2067, 0.2096, 0.0996], ["O", 0.2668, 0.3244, 0.9574], ["O", 0.6672, 0.5173, 0.4336], ["O", 0.7228, 0.0879, 0.2678], ["Tb", 0.0601, 0.7177, 0.8894], ["Tb", 0.8086, 0.9059, 0.274], ["O", 0.5018, 0.1817, 0.7757], ["N", 0.3157, 0.2674, 0.4749], ["Tb", 0.295, 0.9695, 0.536], ["N", 0.161, 0.569, 0.9912], ["O", 0.4723, 0.7426, 0.1502], ["Tb", 0.1871, 0.385, 0.5764], ["O", 0.3119, 0.9329, 0.1671], ["Tb", 0.0898, 0.4007, 0.8988], ["N", 0.5151, 0.0088, 0.1034], ["O", 0.9952, 0.9552, 0.2694], ["O", 0.2121, 0.0787, 0.3744], ["O", 0.2672, 0.5222, 0.4731], ["O", 0.1628, 0.6504, 0.222], ["O", 0.9079, 0.1342, 0.7383], ["Tb", 0.4199, 0.8126, 0.7609], ["Tb", 0.3607, 0.6777, 0.4917], ["Tb", 0.3144, 0.1911, 0.8101], ["N", 0.6007, 0.7428, 0.8452], ["O", 0.9745, 0.5538, 0.1496], ["O", 0.7529, 0.8526, 0.6242], ["O", 0.6494, 0.6051, 0.2009], ["Tb", 0.7674, 0.798, 0.8117], ["N", 0.7862, 0.3985, 0.1327], ["Tb", 0.7418, 0.2753, 0.7358], ["Tb", 0.4147, 0.4122, 0.0429], ["O", 0.2436, 0.74, 0.8343], ["N", 0.4438, 0.5102, 0.2209], ["O", 0.0125, 0.2028, 0.0634], ["O", 0.1422, 0.825, 0.0376], ["Tb", 0.6165, 0.9734, 0.556], ["Si", 0.9993, 0.2364, 0.7129], ["O", 0.3378, 0.3659, 0.7079], ["Tb", 0.6386, 0.4213, 0.2619], ["Tb", 0.9606, 0.3397, 0.1871], ["Si", 0.3794, 0.9813, 0.0506], ["O", 0.0854, 0.9459, 0.5561], ["Tb", 0.1581, 0.853, 0.2427], ["Tb", 0.5775, 0.558, 0.797], ["N", 0.2937, 0.0829, 0.9782], ["Tb", 0.7508, 0.1896, 0.4323], ["O", 0.4657, 0.8768, 0.5813], ["O", 0.6828, 0.4607, 0.9347], ["Tb", 0.7954, 0.5953, 0.0632], ["Tb", 0.5953, 0.117, 0.9362], ["N", 0.8107, 0.3585, 0.5497], ["N", 0.61, 0.4117, 0.6546], ["N", 0.1137, 0.5032, 0.7428], ["N", 0.1534, 0.4075, 0.1816], ["Tb", 0.5985, 0.84, 0.0224], ["Tb", 0.9159, 0.951, 0.6499], ["O", 0.6455, 0.8858, 0.386], ["O", 0.4352, 0.0631, 0.407], ["Si", 0.7034, 0.4654, 0.563], ["O", 0.0979, 0.7558, 0.4266], ["Tb", 0.4852, 0.2793, 0.5947], ["Si", 0.943, 0.3449, 0.4903], ["Tb", 0.2938, 0.5514, 0.7804], ["Si", 0.1217, 0.5451, 0.1299], ["Tb", 0.0049, 0.6168, 0.3511], ["Tb", 0.3098, 0.7153, 0.0302], ["N", 0.7285, 0.9701, 0.9099], ["O", 0.2939, 0.0071, 0.7276], ["N", 0.392, 0.8694, 0.95], ["Tb", 0.0249, 0.0829, 0.4131], ["Tb", 0.8878, 0.0773, 0.9384], ["O", 0.657, 0.1548, 0.5954], ["N", 0.003, 0.4738, 0.4819], ["Tb", 0.4612, 0.8876, 0.2985], ["N", 0.0307, 0.2462, 0.569], ["N", 0.576, 0.2975, 0.0798], ["O", 0.0109, 0.7518, 0.6463], ["O", 0.3077, 0.837, 0.3827], ["Si", 0.5156, 0.6343, 0.2334], ["Tb", 0.9412, 0.5464, 0.6721], ["O", 0.1163, 0.22, 0.7935], ["O", 0.587, 0.2832, 0.3815], ["O", 0.5118, 0.6962, 0.3676], ["Tb", 0.3067, 0.4117, 0.317], ["O", 0.9966, 0.9229, 0.8416], ["O", 0.7668, 0.7872, 0.1116], ["Tb", 0.5438, 0.1626, 0.2247], ["Tb", 0.7003, 0.7087, 0.4625], ["O", 0.8592, 0.0285, 0.4798], ["O", 0.427, 0.6331, 0.6759], ["O", 0.425, 0.5559, 0.9269], ["O", 0.8862, 0.643, 0.8758], ["N", 0.7511, 0.2269, 0.9314]]}, "run_times": ["r²SCAN and HSE06 on the channel in our DFT code, 2 runs (3 to 12 atoms): 8 to 30 s each on 16 vCPUs (AMD EPYC, Intel Xeon).", "melt, quench and vibrations of the glass with PET-MAD, 6 runs (103 atoms): 1,959 to 2,384 s each on 4 vCPUs (AMD EPYC).", "r²SCAN relaxation of the glass in our DFT code, 6 runs (103 atoms): 159 to 910 s each on 16 vCPUs (AMD EPYC, Intel Xeon).", "levels of the glass in our DFT code, once with HSE06 and twice with dielectric-dependent PBE0, 6 runs (103 atoms): 219 to 368 s each on 16 vCPUs (AMD EPYC).", "melt and quench of the film with PET-MAD, 16 runs (131 atoms): 889 to 2,569 s each on 4 vCPUs (AMD EPYC, Intel Xeon).", "relaxation of the sheet on the film with PET-MAD and D3, 16 runs (167 atoms): 389 to 765 s each on 4 vCPUs (AMD EPYC).", "r²SCAN+rVV10 relaxation of the stack in our DFT code, 16 runs (167 atoms): 89 to 169 s each on 16 vCPUs (AMD EPYC, Intel Xeon)."]}